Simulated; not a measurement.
{"material": "amorphous Si₇₈Al₂₂ oxynitride with 21% N", "nominal_atomic_percent": {"Al": 8.12, "N": 13.25, "O": 49.85, "Si": 28.78}, "how_its_cells_were_made": "The learned potential PET-MAD-S 1.6 cooled 6 melts of about 101 atoms (starting temperature 3800 to 4400 K) at 83 to 96 K/ps, with its pressure corrected to DFT's, to 45% of their starting temperature, and then to 300 K in a few ps. VASP, in r²SCAN+rVV10 without spin, then relaxed each glass's atoms and volume at 0 K. Springs kept the hot anions from pairing. So fast a quench leaves more disorder than a real glass has, and the composition may really crystallise or unmix.", "cells": 6, "density": {"method": "The volume that VASP's r²SCAN+rVV10 gave after the learned potential's quench.", "known_error": "It was 4% from the measured density (root mean square) in 45 oxide glasses and dense films.", "g_per_cm3": 2.6}, "thermal_conductivity": {"method": "Calculated by the harmonic theory of Allen and Feldman, in r²SCAN+rVV10 without spin, by our plane-wave PAW DFT code. That relaxed each cell's atoms again at its volume, to 0.003 eV/Å, and found its force constants by perturbation theory, at 500 eV and Γ. They were interpolated to 4×4×4 wavevectors, with the long-ranged forces of the Born charges. A mode's diffusivity sums its couplings to the others by the heat flux, and we gave that sum's delta function a Gaussian's standard deviation of 1.5 to 1.6 meV, which is four spacings of the lower half of the modes. The modes have Bose–Einstein statistics, and the structure is frozen at every temperature. Anharmonicity, the long free paths of sound waves, any electrons' heat and a film's interfaces are left out.", "known_error": "It usually reads low, and it failed its check on films. For about 55 bulk oxide glasses at room temperature, it gave a median 0.8 of the measured value, and 0.65 to 1.1 for eight in ten. About a quarter of those were measured as diffusivities, which we multiplied by our own heat capacities. For 19 oxide and nitride films the median was 0.8 too, but that range was 0.5 to 1.6, and it predicted the changes between one laboratory's films no better than assuming none. In–Zn and In–Ga–Zn oxides read 0.45 to 0.75, and no oxide of Hf or Zr could be checked. Other temperatures are nearly unchecked, and the cold values can be much lower still, as Si₃N₄'s was at 100 K.", "numerical_tests": "In tests on three to fourteen oxide cells each, other k-points, a higher cutoff or HSE06 moved the value at 300 K by under 2%. Twice the atoms moved Al₂O₃'s by 2%, and SiO₂'s by −1 ± 8%. VASP's force constants, with our own sum, agreed within 3% in two cells.", "at_300_k_w_per_m_k": 1.02, "its_standard_error_over_the_cells": 0.02, "by_cell_at_300_k_w_per_m_k": {"1": 1.0, "2": 0.988, "3": 0.972, "4": 1.0, "5": 1.09, "6": 1.04}, "thermal_diffusivity_at_300_k_mm2_per_s": 0.533, "by_temperature_w_per_m_k": {"100 K": 0.45, "150 K": 0.663, "200 K": 0.817, "250 K": 0.931, "300 K": 1.02, "400 K": 1.13, "500 K": 1.21, "600 K": 1.26}}, "minimum_thermal_conductivity": {"method": "Cahill and Pohl's formula, for comparison, with the speeds of sound from Voigt's averages of VASP's r²SCAN+rVV10 elastic constants. For those a learned potential proposed how the ions follow a strain.", "known_error": "For about 75 oxides and nitrides, the value at 300 K was a median 1.0 times the measured one, and 0.7 to 1.6 for eight in ten. Such cells' Young's moduli average about a fifth under the measured ones, so the speeds are probably a tenth low.", "longitudinal_and_transverse_speeds_km_per_s": [7.26, 4.22], "at_300_k_w_per_m_k": 1.3, "at_high_temperature_w_per_m_k": 1.6}, "thermodynamics": {"method": "Our harmonic sums over the same r²SCAN+rVV10 modes of our DFT code, at constant volume.", "known_error": "They weren't checked against measurements. They leave out anharmonicity, expansion, the glass transition and the configurational entropy.", "heat_capacity_j_per_g_k": {"100 K": 0.233, "150 K": 0.39, "200 K": 0.525, "250 K": 0.639, "300 K": 0.735, "400 K": 0.879, "500 K": 0.976, "600 K": 1.04}, "vibrational_entropy_at_300_k_j_per_k_and_mole_of_atoms": 12.9, "zero_point_energy_mev_per_atom": 103.0}, "vibrations": {"method": "Our sums over the same harmonic r²SCAN+rVV10 modes and Allen–Feldman diffusivities of our DFT code, with the cells pooled. A participation ratio is 1 where all atoms share a mode's energy equally.", "known_error": "They weren't checked against measurements. In four cells of various glasses, VASP's wavenumbers agreed within about 5 cm⁻¹ (root mean square). So small a cell describes the lowest band poorly, and overstates a localised mode's participation ratio.", "columns": ["per cent of the modes", "their mean diffusivity in mm²/s", "per cent of the conductivity at 300 K", "their mean participation ratio at Γ", "per cent of the infrared intensity at Γ, by the Born charges of every cell"], "by_wavenumber_per_cm": {"0 to 100": [3.4, 1.141, 12.3, 0.39, 0.2], "100 to 200": [10.9, 0.766, 25.4, 0.49, 0.6], "200 to 300": [13.0, 0.616, 22.5, 0.48, 1.9], "300 to 400": [13.5, 0.506, 17.3, 0.47, 5.3], "400 to 500": [11.1, 0.376, 9.2, 0.45, 8.2], "500 to 600": [7.2, 0.328, 4.4, 0.38, 4.7], "600 to 700": [6.8, 0.319, 3.2, 0.35, 6.3], "700 to 800": [8.3, 0.284, 2.8, 0.31, 9.7], "800 to 900": [5.8, 0.167, 0.9, 0.2, 11.1], "900 to 1000": [4.8, 0.131, 0.4, 0.11, 15.1], "1000 to 1100": [7.6, 0.199, 0.8, 0.18, 23.2], "1100 to 1200": [6.0, 0.282, 0.7, 0.17, 11.3], "1200 to 1300": [1.2, 0.167, 0.1, 0.06, 1.7], "1300 to 1400": [0.2, 0.057, 0.0, 0.02, 0.6]}}, "dielectric_response": {"method": "Perturbation theory in r²SCAN+rVV10 by our DFT code, on a shifted 2×2×2 mesh, with the ions' part from the harmonic modes at Γ. One soft mode can dominate that part in a cell, so these are medians over every cell.", "known_error": "These weren't themselves checked against measurements. In 356 oxide cells both constants were a median 2% above those of a method in VASP, whose static constant erred by about 25% against measured oxides. That one was 1.6 to 1.8 times too high for five of nine films with much La or Zr, and only 0.4 to 0.6 of the four highest measured constants, those of Nb₂O₅, SrTa₂O₆, LaLuO₃ and a bismuth borate.", "electronic_dielectric_constant": 2.65, "static_dielectric_constant": 5.59, "mean_born_charges_e": {"Al": 2.71, "N": -2.06, "O": -1.74, "Si": 3.19}}, "run_times": ["r²SCAN+rVV10 relaxation, perturbation theory with a field and Allen–Feldman sums in our DFT code, 6 runs (95 to 103 atoms): 349 to 454 s each on 16 vCPUs (AMD EPYC)."]}